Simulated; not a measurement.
{"material": "amorphous SiO₂/largely crystalline HfO₂ with an oxide layer of 75% Sn and 25% Lu", "family": "dipole layers between amorphous silica and largely crystalline hafnia", "design": {"dopant": "Lu", "codopant": "Sn", "share": 75}, "added_cations_1e14_per_cm2": {"Lu": 1.81, "Sn": 5.44}, "method": "Learned potentials made this structure. NEP89 quenched the two films, and PET-MAD relaxed them, and then, with every mass set to 25 u, melted the middle of the stack at 5000 K, held it at 3200 K for 4.5 ps, cooled it to 1400 K in 9 ps and then to 100 K, and relaxed it. r²SCAN at 500 eV (PAW, Γ point, dipole correction) then relaxed it for up to 12 steps, towards 0.12 eV/Å. Atoms tagged 0 stayed where the potentials put them, and those tagged 2 moved as one body. The undoped stacks' and crystalline oxides' values were calculated beforehand in the DFT code, with the same PAW files. A threshold shift is the vacuum step of a blank, which is the same stack with a layer of HfO₂, less this stack's.", "check_against_measurements": "This method missed its check: for six elements, differences between mean shifts were 0.32 V off, where 0.25 was allowed and predicting no change gives 0.44. That supports a large change's direction, and not its size. The other quantities are unchecked. No measured shift was compared for Lu. No measured shift was compared for Sn.", "limits": "There is no silicon channel, gate metal or fixed charge, and the layer was put at the interface by hand. The potentials have no explicit long-range electrostatics. PET-MAD's energies favour large dipoles more than r²SCAN's do, so it probably exaggerates differences between layers. The slab's free faces can set its gap. The melt's height is fixed by an assumed volume for each oxide, which the added thickness mostly repeats.", "note": "This is one small glass. Its step scatters from glass to glass by 0.6 to 1.2 V, depending on the layer, so only the mean of many is a prediction. A state's shares are as the DFT code divides it among the atoms, and another division would give other shares.", "zero_of_the_shifts": "The blank only adds HfO₂ to HfO₂, which should shift nothing, yet its vacuum step lies 0.26 ± 0.05 V from that of the stack with no layer, for an unknown cause. So the zero of these shifts is unsure by about that much, and those from the blank were mostly more negative than the measured ones. This layer's mean shift is negative from the blank and positive from the stack with no layer, so the calculation doesn't show which way it moves a threshold.", "threshold_shift_of_all_cells_V": {"mean": -0.09, "standard_error": 0.071, "cells": 122, "mean_from_the_stack_with_no_layer": 0.162}, "r2SCAN": {"vacuum_step_hafnia_less_silica_eV": -2.675, "slab_gap_eV": 3.183, "highest_filled_state_shares": {"O": 0.96, "Si": 0.03, "Hf": 0.01, "Sn": 0.0, "Lu": 0.0}, "lowest_empty_state_shares": {"O": 0.6, "Si": 0.01, "Hf": 0.08, "Sn": 0.29, "Lu": 0.01}, "threshold_shift_V": 1.001, "largest_force_left_eV_per_angstrom": 0.27, "dopants": {"Lu": {"effective_coordination_number": 5.57, "oxygen_bond_angstrom": 2.244, "share_of_its_oxygens_on_Si": 0.67, "share_of_its_oxygens_on_Hf": 0.75}, "Sn": {"effective_coordination_number": 4.79, "oxygen_bond_angstrom": 2.022, "share_of_its_oxygens_on_Si": 0.25, "share_of_its_oxygens_on_Hf": 0.62}}, "Si_O_Si_bridges": 39, "oxygens_on_one_Si": 18, "O_O_bonds": 0}, "structure_from_the_learned_potentials": {"cell_angstrom": [10.5, 10.5, 30.0], "elements": "O O O Si O O O Si Si Si O O O O Si O O O O O O O O O O Si Si O O O Si Si O Si O O Si O O O Si Si Si O Si O O Si O O O O O O O O Si O Si O O Si Si O Si O Si Si O Si O O O Hf O O Hf O O Hf O O O Hf O O Hf Hf Hf O O Hf Hf O O O Hf Hf O O O O O O O Hf O Hf Hf Hf O O O O O O O Hf O O Hf O O Hf O Hf O O O Hf Hf O Hf O O O O O O O O Hf Hf O Sn O O Sn O O O O Sn O O O Sn O Lu Lu O O O Sn Sn O O", "tags": "10011101101011011000001010011010111000100000101001110010001011000011011122122111111212222111221121222212211112121222111122112111111121211222212111111111111111111111111", "positions_angstrom": [[0.724, 7.354, 13.395], [8.244, 7.063, 5.41], [1.873, 1.411, 7.229], [2.73, 5.112, 11.52], [6.429, 7.408, 11.352], [2.358, 6.217, 10.402], [1.326, 9.439, 7.498], [7.398, 6.116, 11.156], [9.658, 2.736, 9.787], [7.905, 9.722, 8.706], [1.236, 1.272, 18.528], [9.821, 8.393, 6.688], [8.82, 6.458, 11.819], [3.446, 3.907, 10.734], [4.308, 3.884, 6.618], [2.899, 7.589, 14.738], [4.781, 9.433, 10.955], [9.495, 9.501, 9.035], [7.973, 9.884, 5.495], [5.726, 4.216, 5.895], [7.394, 2.097, 5.762], [3.8, 10.243, 7.724], [1.665, 9.81, 14.322], [7.485, 3.846, 7.812], [7.412, 5.911, 9.537], [7.238, 3.66, 6.199], [0.405, 1.994, 6.979], [0.378, 2.471, 10.804], [5.828, 3.004, 10.168], [1.698, 5.361, 7.965], [6.973, 3.04, 11.312], [2.68, 9.256, 8.346], [3.604, 5.663, 12.734], [3.243, 9.764, 11.269], [7.001, 4.635, 11.739], [7.784, 0.582, 7.825], [1.443, 4.853, 6.435], [3.001, 4.612, 5.924], [8.855, 6.754, 14.77], [8.394, 4.509, 5.42], [8.338, 4.94, 8.67], [3.43, 1.327, 7.619], [1.965, 6.646, 8.904], [0.536, 7.417, 8.961], [0.774, 4.836, 16.356], [4.382, 4.26, 8.222], [9.502, 4.333, 9.596], [0.031, 8.687, 8.091], [7.431, 8.528, 7.667], [2.406, 9.688, 9.883], [7.134, 9.685, 10.087], [9.559, 3.708, 12.933], [0.649, 3.451, 6.342], [0.347, 5.81, 5.631], [8.255, 2.347, 10.508], [4.195, 2.248, 6.531], [9.213, 5.822, 5.946], [9.158, 5.789, 7.573], [0.254, 0.157, 17.781], [9.852, 1.128, 6.098], [0.985, 9.201, 17.72], [0.416, 3.149, 12.258], [8.248, 0.815, 6.271], [3.086, 7.684, 8.286], [8.273, 8.459, 6.252], [10.147, 2.132, 8.374], [6.295, 9.034, 11.325], [4.384, 3.313, 9.569], [3.798, 1.894, 9.091], [1.949, 8.359, 13.631], [4.445, 6.72, 16.646], [5.947, 7.085, 14.091], [9.226, 1.063, 22.314], [5.303, 9.9, 23.015], [6.839, 0.874, 18.405], [4.029, 2.757, 24.212], [5.502, 6.22, 22.702], [6.396, 2.599, 20.51], [9.588, 7.847, 21.884], [8.9, 6.539, 17.708], [6.698, 9.764, 15.446], [4.739, 6.052, 20.29], [1.33, 4.526, 12.198], [2.922, 7.783, 23.959], [2.73, 8.579, 12.247], [1.134, 4.433, 22.519], [5.396, 2.687, 22.672], [7.856, 1.02, 23.85], [0.465, 6.43, 22.502], [1.646, 4.532, 19.267], [0.887, 2.362, 20.855], [4.298, 8.266, 20.115], [2.682, 4.436, 23.822], [3.483, 9.738, 24.407], [8.975, 3.971, 21.964], [7.234, 6.84, 21.679], [0.064, 2.631, 22.779], [2.37, 0.988, 20.311], [6.102, 8.169, 23.504], [6.951, 6.008, 24.2], [3.888, 4.34, 22.176], [6.417, 4.406, 22.295], [4.854, 4.296, 15.174], [8.816, 9.542, 23.812], [1.228, 8.378, 23.049], [7.834, 0.97, 20.19], [2.125, 2.263, 15.39], [5.651, 5.949, 18.064], [7.835, 4.308, 20.139], [8.077, 7.642, 23.374], [4.409, 1.782, 17.212], [9.225, 2.69, 24.332], [8.396, 8.562, 16.887], [1.551, 2.766, 24.384], [1.653, 6.192, 24.263], [1.206, 0.774, 22.844], [5.912, 9.2, 21.063], [7.494, 8.102, 20.164], [0.972, 9.828, 20.567], [9.3, 0.181, 18.578], [10.314, 9.87, 22.251], [3.956, 7.81, 22.301], [1.424, 6.674, 20.799], [4.376, 6.1, 14.515], [6.24, 0.077, 24.59], [0.227, 3.228, 19.076], [8.887, 2.559, 19.741], [9.432, 7.765, 19.177], [7.132, 6.276, 16.721], [0.881, 8.112, 19.57], [9.898, 5.905, 13.353], [0.855, 1.966, 13.292], [7.988, 4.334, 23.697], [9.443, 4.854, 18.97], [6.519, 0.959, 22.286], [3.581, 10.069, 19.798], [6.769, 9.695, 12.727], [6.75, 2.773, 24.18], [9.381, 6.066, 23.71], [3.906, 0.961, 22.336], [4.107, 6.048, 24.221], [8.045, 0.134, 16.797], [2.782, 1.157, 23.983], [3.714, 2.522, 20.039], [3.602, 3.284, 16.237], [7.955, 1.477, 15.202], [4.225, 4.35, 18.223], [6.41, 0.754, 13.937], [10.112, 0.648, 16.349], [5.822, 7.986, 18.841], [7.454, 6.195, 19.267], [6.698, 4.03, 18.414], [5.408, 2.498, 18.699], [2.379, 5.021, 16.245], [8.494, 9.734, 20.856], [0.234, 3.448, 17.034], [3.342, 4.589, 20.143], [3.047, 0.696, 11.973], [2.419, 7.342, 16.799], [10.074, 2.446, 14.99], [2.772, 7.627, 18.855], [0.072, 4.647, 14.939], [6.681, 2.186, 12.619], [2.646, 1.001, 13.881], [7.282, 7.814, 15.281], [4.55, 1.154, 14.46], [0.372, 6.276, 17.063]]}, "structure_after_r2SCAN": {"cell_angstrom": [10.5, 10.5, 30.0], "elements": "O O O Si O O O Si Si Si O O O O Si O O O O O O O O O O Si Si O O O Si Si O Si O O Si O O O Si Si Si O Si O O Si O O O O O O O O Si O Si O O Si Si O Si O Si Si O Si O O O Hf O O Hf O O Hf O O O Hf O O Hf Hf Hf O O Hf Hf O O O Hf Hf O O O O O O O Hf O Hf Hf Hf O O O O O O O Hf O O Hf O O Hf O Hf O O O Hf Hf O Hf O O O O O O O O Hf Hf O Sn O O Sn O O O O Sn O O O Sn O Lu Lu O O O Sn Sn O O", "tags": "10011101101011011000001010011010111000100000101001110010001011000011011122122111111212222111221121222212211112121222111122112111111121211222212111111111111111111111111", "positions_angstrom": [[0.882, 7.251, 13.343], [8.244, 7.063, 5.41], [1.873, 1.411, 7.229], [2.77, 5.113, 11.52], [6.583, 7.415, 11.44], [2.374, 6.216, 10.408], [1.326, 9.439, 7.498], [7.493, 6.097, 11.163], [9.65, 2.723, 9.781], [7.905, 9.722, 8.706], [1.361, 1.358, 18.617], [9.821, 8.393, 6.688], [8.965, 6.364, 11.75], [3.476, 3.899, 10.741], [4.308, 3.884, 6.618], [3.015, 7.52, 14.794], [4.831, 9.283, 10.825], [9.495, 9.501, 9.035], [7.973, 9.884, 5.495], [5.726, 4.216, 5.895], [7.394, 2.097, 5.762], [3.8, 10.243, 7.724], [1.724, 9.703, 14.319], [7.485, 3.846, 7.812], [7.417, 5.908, 9.549], [7.238, 3.66, 6.199], [0.405, 1.994, 6.979], [0.386, 2.459, 10.784], [5.85, 3.02, 10.169], [1.698, 5.361, 7.965], [6.988, 3.042, 11.32], [2.68, 9.256, 8.346], [3.651, 5.633, 12.754], [3.338, 9.67, 11.242], [7.055, 4.632, 11.763], [7.784, 0.582, 7.825], [1.443, 4.853, 6.435], [3.001, 4.612, 5.924], [8.967, 6.828, 14.645], [8.394, 4.509, 5.42], [8.338, 4.94, 8.67], [3.43, 1.327, 7.619], [1.965, 6.646, 8.904], [0.536, 7.417, 8.961], [1.002, 4.779, 16.325], [4.382, 4.26, 8.222], [9.487, 4.319, 9.607], [0.031, 8.687, 8.091], [7.431, 8.528, 7.667], [2.422, 9.656, 9.909], [7.193, 9.698, 10.122], [9.622, 3.653, 12.973], [0.649, 3.451, 6.342], [0.347, 5.81, 5.631], [8.27, 2.326, 10.545], [4.195, 2.248, 6.531], [9.213, 5.822, 5.946], [9.158, 5.789, 7.573], [0.391, 0.248, 17.836], [9.852, 1.128, 6.098], [1.153, 9.314, 17.809], [0.458, 3.119, 12.235], [8.248, 0.815, 6.271], [3.086, 7.684, 8.286], [8.273, 8.459, 6.252], [10.147, 2.132, 8.374], [6.339, 9.018, 11.319], [4.402, 3.31, 9.56], [3.798, 1.894, 9.091], [2.079, 8.252, 13.651], [4.681, 6.651, 16.651], [6.058, 7.107, 14.182], [9.291, 1.166, 22.429], [5.367, 10.002, 23.13], [6.968, 0.979, 18.404], [4.093, 2.86, 24.327], [5.566, 6.323, 22.817], [6.586, 2.7, 20.543], [9.623, 7.952, 21.996], [9.173, 6.601, 17.828], [6.827, 9.791, 15.45], [4.878, 6.194, 20.587], [1.369, 4.497, 12.19], [2.987, 7.885, 24.074], [2.89, 8.525, 12.294], [1.199, 4.536, 22.634], [5.46, 2.79, 22.787], [7.921, 1.123, 23.965], [0.529, 6.532, 22.617], [1.853, 4.612, 19.345], [1.032, 2.472, 20.968], [4.458, 8.287, 20.239], [2.747, 4.538, 23.936], [3.548, 9.84, 24.522], [9.054, 4.073, 22.072], [7.314, 6.947, 21.802], [0.128, 2.734, 22.894], [2.48, 1.096, 20.442], [6.166, 8.271, 23.619], [7.015, 6.11, 24.314], [3.953, 4.443, 22.291], [6.481, 4.508, 22.41], [5.085, 4.227, 15.07], [8.881, 9.644, 23.927], [1.292, 8.48, 23.164], [7.996, 1.072, 20.157], [2.166, 2.106, 15.363], [5.905, 6.042, 18.123], [8.024, 4.369, 20.188], [8.142, 7.744, 23.488], [4.517, 1.902, 17.314], [9.29, 2.793, 24.446], [8.553, 8.628, 16.912], [1.616, 2.868, 24.499], [1.717, 6.294, 24.378], [1.271, 0.877, 22.958], [6.026, 9.265, 21.161], [7.671, 8.175, 20.296], [0.969, 9.989, 20.672], [9.419, 0.267, 18.61], [10.378, 9.973, 22.365], [4.02, 7.913, 22.415], [1.528, 6.834, 20.933], [4.516, 6.045, 14.513], [6.304, 0.18, 24.705], [0.438, 3.315, 19.126], [9.104, 2.65, 19.816], [9.687, 7.858, 19.257], [7.417, 6.302, 16.796], [1.13, 8.293, 19.653], [10.005, 5.862, 13.322], [0.919, 1.914, 13.242], [8.053, 4.436, 23.812], [9.659, 4.934, 19.046], [6.584, 1.061, 22.4], [3.5, 9.999, 20.04], [6.661, 9.745, 12.732], [6.814, 2.875, 24.295], [9.445, 6.169, 23.824], [3.97, 1.063, 22.451], [4.172, 6.151, 24.336], [8.178, 0.176, 16.823], [2.846, 1.259, 24.098], [3.873, 2.584, 20.14], [3.867, 2.965, 15.83], [8.049, 1.497, 15.213], [4.522, 4.545, 18.529], [6.489, 0.784, 13.971], [10.241, 0.696, 16.388], [5.995, 8.022, 18.939], [7.681, 6.281, 19.377], [6.951, 4.106, 18.423], [5.539, 2.686, 18.752], [2.618, 4.866, 16.208], [8.597, 9.859, 20.91], [0.386, 3.46, 17.065], [3.519, 4.706, 20.278], [3.254, 0.605, 11.991], [2.659, 7.184, 16.887], [10.176, 2.461, 14.997], [2.974, 7.617, 18.915], [0.252, 4.629, 14.923], [6.653, 2.198, 12.636], [2.626, 0.882, 13.813], [7.436, 7.815, 15.341], [4.557, 1.297, 14.512], [0.584, 6.224, 17.041]]}, "run_times": ["melt and quench of 2 cells with the learned potential PET-MAD, 64 runs (167 atoms): 2,305 to 6,877 s each on 4 vCPUs (AMD EPYC, Intel Xeon).", "r²SCAN relaxation, 128 runs (167 atoms): 154 to 1,148 s each on 16 vCPUs (AMD EPYC, Intel Xeon).", "HSE06 single point, 4 runs (167 atoms): 559 to 958 s each on 16 vCPUs (AMD EPYC, Intel Xeon)."]}